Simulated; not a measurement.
{"formula": "ScMnPdPt", "space_group": "Pmmm", "property": "magnetocrystalline anisotropy and orbital moments", "method": {"name": "r²SCAN with spin–orbit coupling, in the projected form, by second variation, summed by tetrahedra", "program": "dft", "known_error": "On 20 ferromagnetic metals in our tests, given their measured structures and orders, it had the measured easy direction for 16 and the anisotropy constant within a factor of two for 10, but another order can reverse its sign. r²SCAN has no unique form for spins that can tilt. On 60 random magnets with small cells, in the DFT code but with smearing, older PAW data and coarser k-meshes, the spin–orbit part in its multicollinear form, which we trust less, differed from the projected form's by a median of 21%, and had the other sign for 6. In the projected form, second variation came within 10% of self-consistent runs for 56 of the 58 of those that had both."}, "notes": ["With so heavy an element, second variation can be a third off a self-consistent result.", "The anisotropy is for 0 K, and includes the dipolar energy. We haven't tested the orbital moments against measurements.", "The remaining notes are on the crystal's structure and ground state.", "r²SCAN can give a metal moments that are too large, or that the real one lacks, and can choose the wrong order."], "values": {"anisotropy_constant_MJ_per_m3": 3.47, "anisotropy_energy_meV_per_magnetic_atom": 1.4, "easy_axis": "a", "hard_axis": "c", "direction_is_clear_of_the_k_point_error": true, "orbital_moments_μB": {"spins along a": {"Mn": 0.018}, "spins along b": {"Mn": 0.015}}}, "structure": {"cell": {"a": 3.539, "b": 4.257, "c": 4.269}, "sites": [["Sc", "1a", 0, 0, 0], ["Mn", "1g", 0, 0.5, 0.5], ["Pd", "1f", 0.5, 0.5, 0], ["Pt", "1d", 0.5, 0, 0.5]], "relaxed_in": "r²SCAN", "starting_structure": "a calculated one from the Alexandria database"}, "ground_state": {"method": "r²SCAN", "program": "dft", "energy_above_hull_meV_per_atom": 37, "magnetic_order": "antiferromagnetic"}, "notes_on_the_results": {"notes": ["In the calculated order, spins are parallel out to 3.54 Å, and opposed in all of the Mn–Mn pairs at 4.26 Å and in all at 5.54 Å. The real crystal's pattern can be another.", "Spin–orbit coupling is added to the collinear state by second variation. In r²SCAN the spin moments within atomic spheres are Mn ±4.06 μB.", "The easiest direction is a. Spins along b cost 1.39 meV per magnetic atom more, and along c, the hardest, 2.79. The barrier between the first two is K = 3.47 MJ/m³, to within about 0.18 from the k-points and how they are summed.", "In meV per magnetic atom, the energy along b less that along a is made of +1.28 from spin–orbit coupling in second variation with smearing, +0.04 from removing the smearing and +0.07 from the dipolar fields between the atoms (without a sample's shape). Half the change in each element's spin–orbit energy is Sc −0.04, Mn +0.01, Pd +0.17, Pt +1.02. That splits what two elements cause together equally between them, and would add up to the first part if second order were exact.", "Orbital moments are means over a site's atoms, projected on orthogonalised (Löwdin) atomic orbitals, in second variation, and positive where parallel to the atom's spin.", "The dipolar part is summed over the spin density of the run without spin–orbit coupling. It leaves out each atom's field on itself, taking an atom to be all the points that lie nearest to it.", "In its projected form, r²SCAN sees the spin density only along the direction that is being tested, so a tilt of the spins away from that direction has no exchange field.", "The finest k-mesh has 2,592 points. The directions' energies are summed on it by tetrahedra, which have no smearing but converge more slowly with the k-mesh. The density, the spin and orbital moments and the elements' shares have a Gaussian smearing of 0.1 eV. The PAW data and the cutoff, of 627 eV, are the defaults of the DFT code."]}, "run_times": {"this_property": ["r²SCAN single point (8 atoms, 324 k-points, spin-polarised): 41 s on 4 vCPUs (Intel Xeon).", "NumPy and SciPy, dipolar sum over the spin density: 6 s on 4 vCPUs (Intel Xeon).", "r²SCAN single point with force-theorem magnetic anisotropy, continued from the converged state (8 atoms, 324 k-points, 2,592-point k-mesh for the non-self-consistent bands, spin-polarised): 6.0 min on 4 vCPUs (Intel Xeon).", "Together these used 27 vCPU-minutes."]}}